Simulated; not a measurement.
{"formula": "TaV5W4", "space_group": "P4/mmm", "property": "Bader charges", "method": {"name": "r²SCAN, with Bader's analysis of the density", "program": "our DFT code", "known_error": "In our tests on over 100 crystals, our DFT code's and VASP's mean charges of an element differed by 0.01 e in the median, and by about 0.3 e at most, in perchlorates, where our DFT code's match a calculation with all the electrons."}, "notes": ["Sites are numbered by element in the order of the structure's list, and are given only where an element's atoms differ by 0.05 e or more.", "A Bader charge is not an oxidation state: in a salt it's usually smaller, and in an alloy it also counts how the atoms share the space.", "Our own script averages the atoms' charges, and gives any maximum of the density on a bond between two like atoms of a non-metal or metalloid to those atoms.", "Electrons between the atoms, as in an electride, count as an atom's unless the density has a maximum there.", "The values leave out spin–orbit coupling."], "structure": {"cell": {"a": 3.078, "c": 15.477}, "sites": [["Ta", "1a", 0, 0, 0], ["V", "1d", 0.5, 0.5, 0.5], ["V", "2h", 0.5, 0.5, 0.1071], ["V", "2h", 0.5, 0.5, 0.3028], ["W", "2g", 0, 0, 0.2029], ["W", "2g", 0, 0, 0.4014]], "relaxed_in": "r²SCAN", "starting_structure": "a calculated one from the Alexandria database"}, "values": {"mean_charges_e": {"Ta": -0.15, "V": 0.65, "W": -0.78}, "charges_of_unlike_sites_e": {"V1": 0.74, "V2": 0.52, "V3": 0.74, "W1": -0.81, "W2": -0.74}, "mean_basin_volumes_Å3": {"Ta": 18.2, "V": 10.6, "W": 18.9}}, "ground_state": {"method": "r²SCAN", "program": "our DFT code", "energy_above_hull_meV_per_atom": 59, "magnetic_order": "none"}, "run_times": {"this_property": ["Our DFT code, r²SCAN single point with Bader charges (10 atoms, 576 k-points): 34 s on 4 vCPUs (AMD EPYC)."]}}